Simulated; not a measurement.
{"molecule": "RuH2(CO)2", "what": "The cross section and rate for the ionisation of dicarbonyldihydridoruthenium by electrons, with its polarisability, in the gas", "formula": "C2H2O2Ru", "ligands": {"CO": "carbonyl"}, "about": "Each species is calculated as one molecule in vacuum, in its lowest form found. Molecules are chosen to fill series, and some have never been made.", "series": ["The ions of Ru(CO)2X2, in the gas", "The ions of RuHₙ(CO)2, in the gas", "The ions of RuH2(CO)ₙ, in the gas"], "method": {"structure": "The lowest form found of the neutral, a singlet, from starts that the learned potential OrbMol-v2 proposed. It was relaxed in ωB97X-D3(BJ), in PySCF.", "cross_section": "The binary-encounter-Bethe (BEB) model of Kim and Rudd (Phys. Rev. A 50, 3954), a formula with no fitted constant, on the binding and kinetic energies of Hartree–Fock orbitals from PySCF 2.15.1. Those are in def2-TZVP. The level with the largest share (100%) of the orbital that ωB97X-D3(BJ)'s ion lacks is moved to ωB97M-V's vertical ionisation energy, as is any that lies above that, and the others keep Hartree–Fock's energies, which are often too deep. The rates depend strongly on those levels, so they're rougher than the peak. It's the total over all the ions that a collision gives, but leaves out excitation followed by autoionisation. Orbitals of like energies are listed together. Atoms beyond Ne have that basis uncontracted, and SBKJC core potentials, after Huo and Kim (Chem. Phys. Lett. 319, 576). Ionisation from those cores is left out.", "on_G₀W₀'s_levels": "The same sum, on ωB97X-D3(BJ)'s orbitals in that basis, with their binding energies from PySCF's G₀W₀ (density-fitted, by analytic continuation), and with no level moved. Each estimates a band of the photoelectron spectrum, without spin–orbit coupling, though beyond about 20 eV a real band often breaks up into satellites. Levels that DFT puts deeper than 40 eV only keep DFT's energies, and are marked so. A level's make-up is Löwdin's, in the free atoms' orbitals.", "dipole_and_polarisability": "ωB97M-V without its VV10 term, in PySCF, with all electrons in x2c-TZVPPall and diffuse functions. The polarisability is the electronic part alone, from the dipole in small static fields."}, "checks_against_measurements": ["On 1 measured peak cross section of a transition metal's compound, BEB on Hartree–Fock's levels is off by 0.30 Å² (2.0%), but that is too few to judge. BEB on G₀W₀'s levels is off by 9.7%.", "The rates, and the cross sections away from the peak, aren't checked.", "On 23 measured first photoelectron bands of transition metals' compounds (mostly closed shells), G₀W₀ is off by a mean of 0.25 eV (2.6%) and at most 0.7 eV, which passes the limit of 5% that was set beforehand. Their deeper levels aren't checked.", "On 16 measured polarisabilities (of hydrides, halides, three metallocenes and OsO4), ωB97M-V is off by a mean of 0.31 Å³ (3.6%), which passes the limit of 6% that was set beforehand, as do its trends. It had no case like this one, so this counts as unchecked."], "vertical_ionisation_energy_eV": {"ωB97M-V": 8.6, "PBE0-D3(BJ)": 8.7, "r²SCAN-D4": 8.8, "B2GP-PLYP-D3(BJ)": 8.81, "CCSD(T)": 8.72}, "Hartree–Fock_orbitals_[binding_eV,kinetic_eV,electrons]": [[10.6, 60.5, 2], [10.9, 64.1, 4, "moved to the ionisation energy"], [11.9, 26.2, 2], [12.2, 35.8, 2], [16.3, 51.5, 2], [17.5, 52.5, 8], [18.6, 50.9, 2], [21.9, 68.7, 4], [41.1, 77.8, 4], [59.7, 59.4, 6], [87.1, 37.0, 2], [309.7, 436.2, 4], [562.0, 794.4, 4]], "BEB_cross_section_Å²": {"10 eV": 0.331, "12 eV": 0.924, "15 eV": 2.28, "20 eV": 4.49, "30 eV": 8.14, "50 eV": 11.2, "70 eV": 12.1, "100 eV": 12.1, "200 eV": 10.0, "500 eV": 6.15, "1000 eV": 3.79}, "its_peak": {"eV": 82, "Å²": 12.2}, "BEB_rate_coefficient_for_Maxwellian_electrons_m³_per_s": {"kT = 2 eV": {"value": 4.9e-16, "with_the_methods'_highest_and_lowest_ionisation_energies": [4.4e-16, 4.9e-16]}, "kT = 3 eV": {"value": 3.2e-15, "with_the_methods'_highest_and_lowest_ionisation_energies": [3e-15, 3.2e-15]}, "kT = 5 eV": {"value": 1.8e-14, "with_the_methods'_highest_and_lowest_ionisation_energies": [1.7e-14, 1.8e-14]}, "kT = 10 eV": {"value": 8.5e-14, "with_the_methods'_highest_and_lowest_ionisation_energies": [8.3e-14, 8.5e-14]}}, "on_G₀W₀'s_levels": {"G₀W₀_levels_[binding_eV,kinetic_eV,electrons,make-up]": [[8.6, 64.2, 2, "99% Ru 4d"], [9.2, 60.6, 4, "78% Ru 4d"], [11.6, 29.0, 2, "56% H 1s, 25% Ru 4d"], [11.8, 40.5, 2, "51% Ru 4d, 43% H 1s"], [14.2, 52.5, 2, "41% C 2s, 30% C 2p"], [15.9, 52.9, 8, "64% O 2p, 30% C 2p"], [16.2, 55.9, 2, "35% O 2p"], [18.8, 71.6, 2, "57% O 2p, 21% O 2s"], [19.1, 63.7, 2, "37% O 2p, 26% C 2s"], [34.8, 79.0, 4, "57% O 2s"], [52.7, 59.8, 6, "98% Ru 4p", "DFT's"], [76.1, 37.3, 2, "95% Ru 4s", "DFT's"], [283.0, 435.4, 4, "99% C 1s", "DFT's"], [525.2, 793.7, 4, "100% O 1s", "DFT's"]], "BEB_cross_section_Å²": {"10 eV": 0.33, "12 eV": 1.06, "15 eV": 2.52, "20 eV": 5.25, "30 eV": 9.26, "50 eV": 12.6, "70 eV": 13.5, "100 eV": 13.4, "200 eV": 11.1, "500 eV": 6.73, "1000 eV": 4.14}, "its_peak": {"eV": 81, "Å²": 13.5}, "BEB_rate_coefficient_for_Maxwellian_electrons_m³_per_s": {"kT = 2 eV": 5.3e-16, "kT = 3 eV": 3.6e-15, "kT = 5 eV": 2e-14, "kT = 10 eV": 9.7e-14}, "agreement": "Its first level, at 8.63 eV, is within 1% of ωB97M-V's vertical ionisation energy without its spin–orbit shift. Its peak is 11% above that on Hartree–Fock's levels, and its rate at kT = 3 eV is 12% above theirs."}, "in_ωB97M-V": {"dipole_moment_D": 2.37, "mean_polarisability_Å³": 10.5}, "atoms_in_ωB97X-D3(BJ)_Å": "Ru 0.000 0.000 0.000; H 1.175 -0.339 -0.947; H -0.805 0.525 -1.212; C -0.656 -1.695 -0.618; O -0.997 -2.640 -1.152; C 0.776 1.755 -0.074; O 1.247 2.766 -0.297", "run_times": ["ωB97X-D3(BJ) relaxations of a neutral species, with its vibrations, and its single points in four functionals and with spin–orbit coupling, and its ions at that structure, its Hartree–Fock orbitals and its dipole in small fields, in PySCF (7 atoms): 1,313 s on 4 vCPUs (AMD EPYC).", "ωB97X-D3(BJ) single points of a neutral and its cation, with the neutral's Hartree–Fock orbitals and G0W0 levels, in PySCF (7 atoms): 50 s on 4 vCPUs (Intel Xeon)."]}